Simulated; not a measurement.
{"formula": "AgSiBO4", "space_group": "I-4", "property": "large polarons", "method": {"name": "r²SCAN, by Fröhlich's model and Feynman's solution of it, from the band masses, the Born charges and the vibrations at Γ", "program": "dft", "known_error": "In our tests on six simple semiconductors and halides, the electrons' coupling lay within 20% of the value that follows from measurements in five (listed by Devreese, arXiv:cond-mat/0004497) and was half of it in CuCl (whose measured phonon we took from memory), and holes, edges of d or f bands and compounds of Pb, Bi or Po weren't tested."}, "notes": ["Masses are in electron masses, at the polar phonons' energy from each band edge, and α is the Fröhlich coupling. The model leaves out short-range forces, which can trap a carrier whatever its α.", "Here k is in the reciprocal vectors of the cell that is given.", "The remaining notes are on the crystal's structure and ground state.", "r²SCAN puts Cu's and Ag's filled d levels too high, so such a compound's gap is typically 0.8 to 1.5 eV too narrow, and can close."], "caution": "Some of these results are doubtful; see the notes after them.", "values": {"electron_frohlich_coupling": 1.83, "electron_polaron_binding_meV": 146, "electron_polaron_mass_m_e": 0.72, "hole_frohlich_coupling": 6.46, "hole_polaron_binding_meV": null, "hole_polaron_mass_m_e": null, "mean_longitudinal_polar_phonon_meV": 78}, "structure": {"cell": {"a": 4.757, "c": 6.935}, "sites": [["Ag", "2a", 0, 0, 0], ["Si", "2b", 0, 0, 0.5], ["B", "2c", 0, 0.5, 0.25], ["O", "8g", 0.1022, 0.2649, 0.3692]], "relaxed_in": "r²SCAN", "starting_structure": "a calculated one from the Alexandria database"}, "ground_state": {"method": "r²SCAN", "program": "dft", "energy_above_hull_meV_per_atom": 40, "magnetic_order": "none"}, "notes_on_the_results": {"notes": ["ε∞ is 3.02 and ε₀ is 6.56, and 1/ε∞ − 1/ε₀, as a mean over directions, is 0.178. The longitudinal polar modes that screen most lie between 17 and 141 meV. One mean stands for them only roughly.", "Electrons, at Γ: the conductivity mass is 0.51, and α uses ⟨√m⟩² = 0.51. Summed over the polar modes, α is 1.83, and with a mean phonon of 78 meV the length √(ħ/2mω) is 9.8 Å. The polaron is bound by 146 meV, and its mass is 0.72.", "Holes, at the zone-boundary point k = (0.5, 0, 0.5): the conductivity mass is 4.8, and α uses ⟨√m⟩² = 6.3. Summed over the polar modes, α is 6.46, and with a mean phonon of 78 meV the length √(ħ/2mω) is 2.8 Å. The polaron is bound by 570 meV, and its mass is 440. With the band's anisotropy, the coupling is taken to add to the polaron's mass as α = 9.64 would in a round band. By direction and band, the masses run from about 2.0 to 48 or more, so one mass stands for them only roughly. The polaron's binding and mass count as no value, since so strongly coupled a carrier may well trap itself and hop, which a large polaron's model doesn't describe."]}, "run_times": {"this_property": ["r²SCAN DFPT Γ-point phonons, permittivity and Born charges with their ground state (7 atoms, 5×5×5 k-mesh, further k-points of its own for the field's response): 20 s on 16 vCPUs (Intel Xeon).", "r²SCAN single point with band energies, 4 runs (7 atoms, 5×5×5 k-mesh): from 6 s (bands at 15 k-points) to 14 s (bands at 189 k-points) on 4 vCPUs (Intel Xeon), summing to 37 s.", "Together these used 7.8 vCPU-minutes."]}}